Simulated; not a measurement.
{"formula": "Cs2KTbCl6", "space_group": "Fm-3m", "property": "refractive index and optical absorption", "method": {"name": "r²SCAN+rVV10 by independent particles, moved to HSE06's gap, without excitons, local fields, phonons or spin–orbit coupling", "program": "our DFT code"}, "notes": ["The 4f electrons of Tb are held in the core, so every transition from or to them is missing, and the real crystal can absorb light below these onsets.", "The onsets rest on HSE06's gap, which is too narrow in such halides, and leave out excitons, which lower a real edge and so take back part of that error. In our tests on five, that gap lay from 1.5 eV under the measured edge of absorption to 0.3 above it.", "The remaining notes are on the crystal's structure and ground state.", "A real form can lie above another if it is made at high pressure or temperature. DFT can also misrank two forms, as r²SCAN puts rutile above anatase, and hcp Co above bcc.", "Tb is calculated as trivalent, with its 4f electrons held in the core, so their moment and levels are left out. Its PAW file is pslibrary's, regenerated with an added f projector that was set by agreement with VASP.", "The gap in r²SCAN+rVV10 is usually too narrow, but the 4f levels that are left out, above all Pr's and Tb's, can really lie inside a wide gap, and make the real one narrower still."], "structure": {"cell": {"a": 11.095}, "sites": [["Cs", "8c", 0.25, 0.25, 0.25], ["K", "4a", 0, 0, 0], ["Tb", "4b", 0.5, 0.5, 0.5], ["Cl", "24e", 0.2635, 0, 0]], "relaxed_in": "r²SCAN+rVV10", "starting_structure": "a calculated one from the Materials Project"}, "values": {"refractive_index_at_long_wavelengths": 1.63, "electronic_permittivity": 2.66, "refractive_index_at_589_nm": 1.65, "abbe_number": 45, "onset_of_direct_absorption_at_1_per_μm_eV": 6.78, "onset_above_band_gap_eV": 0.17, "onset_of_direct_absorption_at_10_per_μm_eV": 6.91, "direct_absorption_at_589_nm_per_μm": 0, "efficiency_of_an_ideal_solar_cell_0.5_μm_thick_by_direct_absorption_percent": 0.0}, "ground_state": {"method": "r²SCAN+rVV10", "program": "our DFT code", "energy_above_hull_meV_per_atom": 13, "magnetic_order_without_4f_moments": "none"}, "notes_on_the_results": {"notes": ["Every transition is moved up by 0.80 eV, which makes the least direct gap 6.60 eV, as in HSE06. That is also its band gap.", "The transition across r²SCAN+rVV10's least direct gap, at Γ, is forbidden or nearly so: its Kane energy 2|p|²/m is under 0.01 eV. The first transition at that point whose mean Kane energy is 1 eV or more lies 0.19 eV higher.", "Up to 14 eV, the mean ε₂, smoothed, has 6 peaks, of which the lowest in energy and the most prominent are 4.4 at 7.3 eV, 3.3 at 9.0 eV, 4.1 at 9.7 eV and 4.6 at 10.5 eV.", "The remaining notes are on the crystal's structure and ground state.", "Another structure of this formula, one from Alexandria in space group P2_1/c, lies 10 meV per atom below the crystal."], "on_the_method": {"known_error": "We have no test with 4f electrons held in the core, and in our tests on 54 other crystals with direct gaps over 1.2 eV, it missed the refractive index measured below the gap by 3% on average."}}, "run_times": {"this_property": ["Our DFT code, HSE06 single point with band energies (10 atoms, 16 k-points, bands at 2 k-points): 31 s on 16 vCPUs (AMD EPYC).", "Our DFT code, r²SCAN+rVV10 single point with independent-particle optics, 2 runs (10 atoms, 4×4×4 k-mesh): 29 s (1 k-point for the optics, 41 empty bands) and 93 s (69 empty bands) on 4 vCPUs (AMD EPYC).", "Together these used 16 vCPU-minutes."]}}